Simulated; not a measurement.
{"material": "amorphous Al₀.₉Si₀.₁O₁.₅₅ on Si", "family": "amorphous insulators on silicon, germanium and other cubic channels", "design": {"channel": "Si", "host": "Al", "guest": "Si", "share": 0.1, "nitrogen": 0}, "what": "one periodic stack of amorphous Al₀.₉Si₀.₁O₁.₅₅ and Si(001), with two interfaces", "formula": "Al48O98Si93", "method": "A stack is periodic, with two abrupt interfaces on Si(001), and has no native oxide, interlayer, hydrogen or fixed charge. The insulator has just enough extra anions to take the electrons of the faces' cut bonds. The insulator was melted and quenched between the faces by the learned potential PET-MAD, with every mass set to 25 u, under restraints that keep the channel whole, its back bonds free of anions, the anions apart and the film unpolarised. Then r²SCAN relaxed it for up to about eight steps at one k-point, with the channel's inner planes held, and lined up the two sides by the potentials at their atoms. The insulator's edges are medians over 6 cells of the glass alone, which PET-MAD quenched and r²SCAN relaxed. They are from PBE0 with 1/ε∞ of exact exchange, in one snapshot of PET-MAD's zero-point and 300 K vibrations. The channel's edges are HSE06's at r²SCAN's lattice, with the valence edge raised as spin–orbit coupling raises r²SCAN's. The code is our DFT code, but for the channel's lattice and spin–orbit shift and the glass's ε∞, which are VASP's.", "check_against_measurements": {"summary": "This method failed its check, against internal photoemission from one group on 12 channels and photoemission from seven groups on silicon. Between channels, a change in the insulator's conduction edge over the channel's valence edge was 0.68 eV off (root mean square), where 0.5 was allowed and predicting no change gives 0.70. A change of insulator was 0.69 eV off for electrons, against 0.64, and 0.87 for holes, against 0.92. Without silica, both were about twice as far off as predicting no change. Against internal photoemission, the conduction edges of insulators other than silica lay 0.5 eV too low on silicon, on average, and 0.5 eV too high on germanium. Barriers for holes were 0.7 eV too high on average, and Al₂O₃'s and HfO₂'s on silicon 0.9 to 2.3 eV too high. Nine of the alloy channels weren't compared, SiGe among them. The channel's gap, which the barrier for electrons subtracts, is unchecked, as are the density, the permittivity and the bonds.", "properties": {}}, "caveats": ["The potential feels no long-range field, and it sets where the ions near the interface end up, and so the interface's dipole. Melting eight pairs again in r²SCAN moved their mean barriers by up to 0.7 eV, and the standard errors leave that out.", "A stack has a gap if r²SCAN gives it over 0.3 eV at its one k-point. The others are averaged in, and the mean is unsound if they are the majority.", "By our own rule, a cell is partly crystallised if its cations' strongest Bragg peak is over half a perfect crystal's. Glassy ones have 0.15 to 0.4 of it, and some lie between.", "The hybrid's gaps of these glasses can miss those of real films by about 2 eV either way. Silica's is 9.9 eV against a measured 8.9 (Afanas'ev and Stesmans, 2000)."], "why_null": "On silicon, melts by this potential put the conduction edges of Al₂O₃, AlN and ZrO₂ 0.9 to 1.7 eV below those from internal photoemission, so such melts' barriers are left null where the cations are mostly Al or mostly Zr.", "against_photoemission": "This very pair wasn't compared. In the check's Al₂O₃ on Si, the insulator's conduction edge over the channel's valence edge is 1.37 eV below the median of 4 series of measurements (whose values span 0.6 eV), and the barrier for holes is 1.87 eV above the median of 6 series of measurements (whose values span 1.0 eV). This design may miss by another amount.", "this_stack": {"electron_barrier_ev": null, "hole_barrier_ev": null, "r2scan_gap_at_one_k_point_ev": 1.271}, "mean_of_all_stacks": {"electron_barrier_ev": null, "hole_barrier_ev": null, "percent_with_a_gap": 100.0}, "partly_crystallised": false, "strongest_bragg_peak_of_the_cations": 0.172, "mean_atom_of_the_channel_faces": {"bonds_to_insulator_anions": 2.0, "bonds_to_insulator_cations": 0.0, "bonds_along_the_face": 0.0, "share_with_under_four_bonds": 0.0}, "largest_force_left_ev_angstrom": 0.116, "quench_ps": 14.1, "structure_from_learned_potential": {"lattice_angstrom": [[10.88, 0.0, 0.0], [0.0, 10.88, 0.0], [0.0, 0.0, 32.352]], "sites_fractional": [["Si", 0.0035, 0.0022, 0.416], ["Si", 0.287, 0.2799, 0.4218], ["Si", 0.0346, 0.5315, 0.4241], ["Si", 0.2444, 0.7354, 0.4184], ["Si", 0.5381, 0.0158, 0.4213], ["Si", 0.7339, 0.2375, 0.4188], ["Si", 0.4936, 0.4964, 0.4154], ["Si", 0.7978, 0.7923, 0.4218], ["Si", 0.1342, 0.3825, 0.3819], ["Si", 0.3839, 0.1247, 0.3821], ["Si", 0.1349, 0.878, 0.3773], ["Si", 0.3752, 0.6259, 0.3748], ["Si", 0.631, 0.3788, 0.3766], ["Si", 0.8804, 0.1343, 0.3774], ["Si", 0.6392, 0.8749, 0.3791], ["Si", 0.8883, 0.6331, 0.3813], ["Si", 0.0075, 0.2577, 0.3375], ["Si", 0.2571, 0.0054, 0.3371], ["Si", 0.0057, 0.7544, 0.336], ["Si", 0.251, 0.5001, 0.335], ["Si", 0.5024, 0.2519, 0.3366], ["Si", 0.7547, 0.0058, 0.3359], ["Si", 0.5061, 0.754, 0.3369], ["Si", 0.7585, 0.508, 0.3378], ["Si", 0.125, 0.125, 0.2942], ["Si", 0.375, 0.375, 0.2942], ["Si", 0.125, 0.625, 0.2942], ["Si", 0.375, 0.875, 0.2942], ["Si", 0.625, 0.125, 0.2942], ["Si", 0.875, 0.375, 0.2942], ["Si", 0.625, 0.625, 0.2942], ["Si", 0.875, 0.875, 0.2942], ["Si", 0.0, 0.0, 0.2522], ["Si", 0.25, 0.25, 0.2522], ["Si", 0.0, 0.5, 0.2522], ["Si", 0.25, 0.75, 0.2522], ["Si", 0.5, 0.0, 0.2522], ["Si", 0.75, 0.25, 0.2522], ["Si", 0.5, 0.5, 0.2522], ["Si", 0.75, 0.75, 0.2522], ["Si", 0.125, 0.375, 0.2102], ["Si", 0.375, 0.125, 0.2102], ["Si", 0.125, 0.875, 0.2102], ["Si", 0.375, 0.625, 0.2102], ["Si", 0.625, 0.375, 0.2102], ["Si", 0.875, 0.125, 0.2102], ["Si", 0.625, 0.875, 0.2102], ["Si", 0.875, 0.625, 0.2102], ["Si", 0.0, 0.25, 0.1681], ["Si", 0.25, 0.0, 0.1681], ["Si", 0.0, 0.75, 0.1681], ["Si", 0.25, 0.5, 0.1681], ["Si", 0.5, 0.25, 0.1681], ["Si", 0.75, 0.0, 0.1681], ["Si", 0.5, 0.75, 0.1681], ["Si", 0.75, 0.5, 0.1681], ["Si", 0.125, 0.125, 0.1261], ["Si", 0.375, 0.375, 0.1261], ["Si", 0.125, 0.625, 0.1261], ["Si", 0.375, 0.875, 0.1261], ["Si", 0.625, 0.125, 0.1261], ["Si", 0.875, 0.375, 0.1261], ["Si", 0.625, 0.625, 0.1261], ["Si", 0.875, 0.875, 0.1261], ["Si", 0.9973, 0.9988, 0.0819], ["Si", 0.245, 0.2548, 0.0846], ["Si", 0.9931, 0.5042, 0.0848], ["Si", 0.2472, 0.7495, 0.0818], ["Si", 0.5007, 0.9997, 0.0828], ["Si", 0.7539, 0.2487, 0.0847], ["Si", 0.4991, 0.5038, 0.0827], ["Si", 0.7482, 0.7509, 0.0803], ["Si", 0.1129, 0.3764, 0.044], ["Si", 0.3706, 0.1323, 0.0439], ["Si", 0.1109, 0.866, 0.0383], ["Si", 0.3757, 0.6255, 0.0378], ["Si", 0.6301, 0.376, 0.0441], ["Si", 0.8774, 0.1301, 0.0394], ["Si", 0.6229, 0.8757, 0.0363], ["Si", 0.8731, 0.6201, 0.0381], ["Si", 0.9834, 0.2747, 0.9951], ["Si", 0.2551, 0.991, 0.0054], ["Si", 0.0164, 0.7077, 0.9907], ["Si", 0.2248, 0.5084, 0.0027], ["Si", 0.5187, 0.2393, 0.0038], ["Si", 0.7267, 0.0333, 0.9984], ["Si", 0.4634, 0.7833, 0.9931], ["Si", 0.7667, 0.4718, 0.9974], ["Al", 0.4207, 0.3166, 0.4917], ["Al", 0.4097, 0.5348, 0.7021], ["O", 0.6748, 0.3047, 0.5531], ["Al", 0.6619, 0.7645, 0.8432], ["O", 0.2372, 0.6401, 0.7975], ["O", 0.9829, 0.4721, 0.4655], ["Si", 0.9354, 0.6558, 0.7705], ["O", 0.076, 0.3936, 0.7962], ["Al", 0.3439, 0.5324, 0.7883], ["Al", 0.293, 0.0279, 0.6481], ["Al", 0.0888, 0.3665, 0.655], ["O", 0.5735, 0.0972, 0.8951], ["O", 0.0936, 0.1621, 0.5365], ["O", 0.8165, 0.0094, 0.8727], ["O", 0.2448, 0.551, 0.7086], ["O", 0.9122, 0.0566, 0.5918], ["O", 0.4051, 0.3793, 0.4382], ["O", 0.2685, 0.2473, 0.473], ["Al", 0.1242, 0.1467, 0.7239], ["Al", 0.2462, 0.9276, 0.5567], ["Al", 0.7791, 0.5662, 0.8476], ["O", 0.7467, 0.5408, 0.5081], ["Al", 0.1431, 0.4394, 0.7483], ["Al", 0.2325, 0.0409, 0.8447], ["O", 0.1518, 0.0542, 0.6745], ["O", 0.6371, 0.1248, 0.431], ["Si", 0.8506, 0.1081, 0.7285], ["Al", 0.1695, 0.7284, 0.8393], ["O", 0.6092, 0.8463, 0.7107], ["Al", 0.9975, 0.4694, 0.8396], ["Al", 0.4249, 0.1223, 0.8852], ["Al", 0.0541, 0.934, 0.6916], ["O", 0.1125, 0.32, 0.7078], ["Al", 0.5963, 0.0666, 0.5117], ["Al", 0.3112, 0.224, 0.7888], ["O", 0.7156, 0.1574, 0.8114], ["O", 0.9073, 0.0595, 0.6828], ["O", 0.767, 0.3009, 0.462], ["Al", 0.8867, 0.1548, 0.6363], ["O", 0.6688, 0.3753, 0.791], ["O", 0.0323, 0.2317, 0.6276], ["Al", 0.4035, 0.2312, 0.7117], ["Al", 0.6467, 0.2336, 0.7674], ["O", 0.7091, 0.5014, 0.9523], ["Si", 0.9085, 0.5931, 0.6314], ["Al", 0.7896, 0.0105, 0.8165], ["Al", 0.7488, 0.2959, 0.8429], ["O", 0.0285, 0.5721, 0.74], ["O", 0.2806, 0.1618, 0.7375], ["O", 0.326, 0.7939, 0.4552], ["O", 0.2118, 0.0433, 0.9617], ["O", 0.8916, 0.3491, 0.5372], ["O", 0.8229, 0.7195, 0.7468], ["O", 0.8724, 0.3702, 0.9788], ["Al", 0.905, 0.4932, 0.5121], ["O", 0.7354, 0.1973, 0.7239], ["O", 0.7792, 0.014, 0.9524], ["O", 0.3909, 0.9069, 0.6564], ["Al", 0.106, 0.6321, 0.6954], ["O", 0.4974, 0.6344, 0.6704], ["O", 0.6922, 0.4385, 0.8653], ["O", 0.9567, 0.7208, 0.9459], ["O", 0.028, 0.5269, 0.6592], ["O", 0.3989, 0.8563, 0.5461], ["O", 0.2625, 0.4139, 0.9652], ["Al", 0.9575, 0.6905, 0.8926], ["Al", 0.5787, 0.5079, 0.7946], ["O", 0.7975, 0.7149, 0.8701], ["Al", 0.7986, 0.9926, 0.556], ["O", 0.8099, 0.9856, 0.7536], ["O", 0.5205, 0.746, 0.8678], ["O", 0.2925, 0.3835, 0.7709], ["O", 0.5418, 0.577, 0.4532], ["O", 0.3704, 0.1738, 0.6592], ["Al", 0.7262, 0.096, 0.9094], ["O", 0.0812, 0.9856, 0.7413], ["O", 0.5844, 0.7722, 0.6176], ["O", 0.9014, 0.8996, 0.4306], ["O", 0.9597, 0.0139, 0.8164], ["O", 0.1329, 0.6132, 0.9838], ["O", 0.0734, 0.605, 0.8597], ["Al", 0.7795, 0.4112, 0.9142], ["O", 0.3631, 0.8919, 0.9973], ["O", 0.4918, 0.2221, 0.7555], ["O", 0.7795, 0.6162, 0.6551], ["O", 0.7614, 0.0981, 0.5148], ["O", 0.6161, 0.134, 0.9893], ["O", 0.0789, 0.0787, 0.4504], ["Al", 0.1648, 0.1544, 0.9286], ["O", 0.5163, 0.9681, 0.4718], ["O", 0.2309, 0.3744, 0.6309], ["O", 0.4841, 0.4446, 0.5214], ["O", 0.7485, 0.758, 0.4664], ["Al", 0.3801, 0.8938, 0.4913], ["O", 0.8922, 0.5564, 0.8063], ["O", 0.6917, 0.879, 0.806], ["O", 0.4826, 0.3095, 0.9607], ["O", 0.1096, 0.0793, 0.8827], ["Al", 0.6308, 0.6163, 0.6348], ["O", 0.3468, 0.9773, 0.8847], ["Si", 0.3618, 0.3154, 0.638], ["O", 0.367, 0.1491, 0.8339], ["O", 0.1212, 0.8375, 0.5535], ["O", 0.3136, 0.2346, 0.9118], ["Al", 0.0756, 0.1246, 0.5866], ["O", 0.845, 0.8432, 0.5456], ["O", 0.41, 0.4761, 0.9059], ["Al", 0.5513, 0.8229, 0.5666], ["Al", 0.1676, 0.1225, 0.4926], ["Al", 0.0175, 0.2377, 0.8019], ["Al", 0.063, 0.9165, 0.7891], ["O", 0.1964, 0.9015, 0.8193], ["Al", 0.5137, 0.8108, 0.6694], ["Al", 0.4209, 0.6028, 0.8736], ["O", 0.8922, 0.4898, 0.597], ["O", 0.1425, 0.6343, 0.4343], ["Al", 0.779, 0.2608, 0.5134], ["O", 0.298, 0.7153, 0.8772], ["O", 0.6279, 0.4946, 0.5991], ["Al", 0.9799, 0.9779, 0.8716], ["O", 0.0195, 0.7632, 0.7903], ["O", 0.9119, 0.308, 0.8354], ["O", 0.627, 0.9665, 0.5558], ["O", 0.0504, 0.2384, 0.9521], ["O", 0.502, 0.1919, 0.5067], ["O", 0.7813, 0.2641, 0.6274], ["Al", 0.9869, 0.7621, 0.5616], ["O", 0.4657, 0.7687, 0.9436], ["O", 0.449, 0.5157, 0.8284], ["Al", 0.7818, 0.7108, 0.5164], ["O", 0.9628, 0.7168, 0.612], ["O", 0.8968, 0.5034, 0.8866], ["O", 0.7693, 0.2519, 0.8993], ["O", 0.9387, 0.6471, 0.5263], ["Si", 0.3693, 0.3662, 0.9349], ["O", 0.0828, 0.7834, 0.685], ["O", 0.1605, 0.1603, 0.8053], ["O", 0.6653, 0.6299, 0.812], ["O", 0.0327, 0.8278, 0.8742], ["Al", 0.7896, 0.3725, 0.588], ["Al", 0.5891, 0.5672, 0.5038], ["Al", 0.7188, 0.8425, 0.7496], ["O", 0.4216, 0.3765, 0.6821], ["Al", 0.548, 0.3874, 0.5695], ["O", 0.2692, 0.0025, 0.5068], ["O", 0.2213, 0.0366, 0.5975], ["O", 0.6098, 0.7094, 0.5325], ["Al", 0.4023, 0.8283, 0.8975], ["O", 0.9668, 0.1841, 0.7505], ["O", 0.4733, 0.5405, 0.752], ["O", 0.437, 0.3131, 0.5966]]}, "structure_after_r2scan": {"lattice_angstrom": [[10.88, 0.0, 0.0], [0.0, 10.88, 0.0], [0.0, 0.0, 32.352]], "sites_fractional": [["Si", 0.998, 0.9968, 0.4167], ["Si", 0.2843, 0.2762, 0.4215], ["Si", 0.0316, 0.5276, 0.4242], ["Si", 0.2383, 0.7302, 0.4192], ["Si", 0.5348, 0.0138, 0.4209], ["Si", 0.7284, 0.2333, 0.4187], ["Si", 0.4903, 0.4928, 0.4156], ["Si", 0.7948, 0.7893, 0.4227], ["Si", 0.1314, 0.38, 0.3821], ["Si", 0.3802, 0.1209, 0.382], ["Si", 0.1309, 0.8743, 0.3781], ["Si", 0.3721, 0.6236, 0.3757], ["Si", 0.628, 0.3763, 0.3768], ["Si", 0.8772, 0.1311, 0.3782], ["Si", 0.6371, 0.8719, 0.3797], ["Si", 0.8853, 0.6306, 0.3821], ["Si", 0.0047, 0.2547, 0.3376], ["Si", 0.2532, 0.0013, 0.3371], ["Si", 0.0028, 0.7513, 0.3362], ["Si", 0.2493, 0.4982, 0.3351], ["Si", 0.5, 0.2498, 0.3364], ["Si", 0.7523, 0.0038, 0.336], ["Si", 0.5039, 0.7516, 0.337], ["Si", 0.7568, 0.5061, 0.3377], ["Si", 0.125, 0.125, 0.2942], ["Si", 0.375, 0.375, 0.2942], ["Si", 0.125, 0.625, 0.2942], ["Si", 0.375, 0.875, 0.2942], ["Si", 0.625, 0.125, 0.2942], ["Si", 0.875, 0.375, 0.2942], ["Si", 0.625, 0.625, 0.2942], ["Si", 0.875, 0.875, 0.2942], ["Si", 0.0, 0.0, 0.2522], ["Si", 0.25, 0.25, 0.2522], ["Si", 0.0, 0.5, 0.2522], ["Si", 0.25, 0.75, 0.2522], ["Si", 0.5, 0.0, 0.2522], ["Si", 0.75, 0.25, 0.2522], ["Si", 0.5, 0.5, 0.2522], ["Si", 0.75, 0.75, 0.2522], ["Si", 0.125, 0.375, 0.2102], ["Si", 0.375, 0.125, 0.2102], ["Si", 0.125, 0.875, 0.2102], ["Si", 0.375, 0.625, 0.2102], ["Si", 0.625, 0.375, 0.2102], ["Si", 0.875, 0.125, 0.2102], ["Si", 0.625, 0.875, 0.2102], ["Si", 0.875, 0.625, 0.2102], ["Si", 0.0, 0.25, 0.1681], ["Si", 0.25, 0.0, 0.1681], ["Si", 0.0, 0.75, 0.1681], ["Si", 0.25, 0.5, 0.1681], ["Si", 0.5, 0.25, 0.1681], ["Si", 0.75, 0.0, 0.1681], ["Si", 0.5, 0.75, 0.1681], ["Si", 0.75, 0.5, 0.1681], ["Si", 0.125, 0.125, 0.1261], ["Si", 0.375, 0.375, 0.1261], ["Si", 0.125, 0.625, 0.1261], ["Si", 0.375, 0.875, 0.1261], ["Si", 0.625, 0.125, 0.1261], ["Si", 0.875, 0.375, 0.1261], ["Si", 0.625, 0.625, 0.1261], ["Si", 0.875, 0.875, 0.1261], ["Si", 0.9976, 0.9969, 0.0826], ["Si", 0.2453, 0.255, 0.0858], ["Si", 0.9926, 0.5039, 0.0853], ["Si", 0.2461, 0.7486, 0.0819], ["Si", 0.5002, 0.9996, 0.083], ["Si", 0.7532, 0.2485, 0.0853], ["Si", 0.4986, 0.5038, 0.0834], ["Si", 0.7481, 0.7507, 0.081], ["Si", 0.1122, 0.3734, 0.0457], ["Si", 0.3673, 0.1323, 0.0448], ["Si", 0.1071, 0.8633, 0.0383], ["Si", 0.3738, 0.6218, 0.0382], ["Si", 0.6268, 0.3743, 0.0451], ["Si", 0.875, 0.126, 0.0409], ["Si", 0.6222, 0.8734, 0.0367], ["Si", 0.8696, 0.6182, 0.0389], ["Si", 0.9824, 0.2691, 0.9987], ["Si", 0.2532, 0.9888, 0.0074], ["Si", 0.0125, 0.7038, 0.9923], ["Si", 0.2213, 0.5055, 0.0043], ["Si", 0.5151, 0.2378, 0.0055], ["Si", 0.7233, 0.0325, 0.9999], ["Si", 0.46, 0.7812, 0.9957], ["Si", 0.7662, 0.4659, 0.9994], ["Al", 0.417, 0.3108, 0.4917], ["Al", 0.3958, 0.5336, 0.7022], ["O", 0.6702, 0.3098, 0.5551], ["Al", 0.6499, 0.7606, 0.8444], ["O", 0.2262, 0.6377, 0.799], ["O", 0.9787, 0.4667, 0.4655], ["Si", 0.9236, 0.6524, 0.7703], ["O", 0.0613, 0.3902, 0.7953], ["Al", 0.3306, 0.5289, 0.7889], ["Al", 0.2801, 0.0262, 0.6484], ["Al", 0.0786, 0.3616, 0.6543], ["O", 0.5643, 0.0933, 0.8962], ["O", 0.0904, 0.1608, 0.5366], ["O", 0.806, 0.0057, 0.8734], ["O", 0.2299, 0.546, 0.7093], ["O", 0.9082, 0.0471, 0.5916], ["O", 0.4031, 0.3734, 0.4385], ["O", 0.2658, 0.2417, 0.4731], ["Al", 0.1114, 0.1419, 0.7233], ["Al", 0.239, 0.922, 0.5569], ["Al", 0.7667, 0.5623, 0.8476], ["O", 0.7385, 0.5335, 0.509], ["Al", 0.1304, 0.4348, 0.7477], ["Al", 0.2213, 0.0368, 0.8458], ["O", 0.1385, 0.0491, 0.6747], ["O", 0.6344, 0.1201, 0.4344], ["Si", 0.8386, 0.1028, 0.7289], ["Al", 0.1571, 0.7245, 0.8408], ["O", 0.597, 0.8461, 0.7125], ["Al", 0.9849, 0.4656, 0.839], ["Al", 0.416, 0.1173, 0.8856], ["Al", 0.0425, 0.9283, 0.6921], ["O", 0.0997, 0.3152, 0.7073], ["Al", 0.5913, 0.0607, 0.5102], ["Al", 0.2974, 0.2204, 0.7898], ["O", 0.7034, 0.153, 0.8118], ["O", 0.8969, 0.051, 0.6837], ["O", 0.7587, 0.3012, 0.4618], ["Al", 0.8825, 0.1421, 0.6364], ["O", 0.6542, 0.3706, 0.7917], ["O", 0.0248, 0.2252, 0.6271], ["Al", 0.3881, 0.2298, 0.7126], ["Al", 0.633, 0.229, 0.7676], ["O", 0.7069, 0.4936, 0.9543], ["Si", 0.8902, 0.5863, 0.6315], ["Al", 0.7791, 0.0066, 0.8171], ["Al", 0.7362, 0.2915, 0.843], ["O", 0.0151, 0.568, 0.74], ["O", 0.2654, 0.1596, 0.7388], ["O", 0.3162, 0.7874, 0.4572], ["O", 0.2147, 0.0334, 0.9621], ["O", 0.8871, 0.339, 0.5364], ["O", 0.8115, 0.7175, 0.7471], ["O", 0.8737, 0.3662, 0.9832], ["Al", 0.8965, 0.4864, 0.5108], ["O", 0.7237, 0.1921, 0.7247], ["O", 0.7746, 0.0139, 0.9535], ["O", 0.3769, 0.908, 0.6597], ["Al", 0.0909, 0.6258, 0.6947], ["O", 0.4811, 0.6401, 0.673], ["O", 0.6795, 0.4348, 0.8655], ["O", 0.9513, 0.7129, 0.9471], ["O", 0.0115, 0.5196, 0.6593], ["O", 0.3918, 0.8525, 0.5467], ["O", 0.2559, 0.4111, 0.9663], ["Al", 0.9465, 0.6831, 0.8937], ["Al", 0.5653, 0.5042, 0.7947], ["O", 0.7852, 0.7093, 0.8711], ["Al", 0.7924, 0.9865, 0.555], ["O", 0.7992, 0.9817, 0.7548], ["O", 0.5092, 0.7404, 0.8695], ["O", 0.2783, 0.3802, 0.7721], ["O", 0.536, 0.571, 0.4544], ["O", 0.3529, 0.1725, 0.6608], ["Al", 0.7173, 0.0926, 0.9105], ["O", 0.0706, 0.9806, 0.7418], ["O", 0.5715, 0.7782, 0.6194], ["O", 0.8972, 0.8964, 0.434], ["O", 0.9487, 0.0067, 0.8173], ["O", 0.1305, 0.6113, 0.9857], ["O", 0.0621, 0.5986, 0.8602], ["Al", 0.7664, 0.4083, 0.9137], ["O", 0.3657, 0.8931, 0.0033], ["O", 0.4777, 0.2185, 0.7561], ["O", 0.7617, 0.6115, 0.655], ["O", 0.7549, 0.0974, 0.5159], ["O", 0.6129, 0.1335, 0.9907], ["O", 0.072, 0.0739, 0.4514], ["Al", 0.1589, 0.1448, 0.9306], ["O", 0.5086, 0.9638, 0.4716], ["O", 0.2213, 0.374, 0.631], ["O", 0.4759, 0.4376, 0.5219], ["O", 0.7433, 0.7523, 0.4671], ["Al", 0.3728, 0.8902, 0.4913], ["O", 0.8793, 0.5534, 0.8062], ["O", 0.6805, 0.8752, 0.8072], ["O", 0.4757, 0.3078, 0.9625], ["O", 0.0997, 0.0711, 0.8848], ["Al", 0.6106, 0.6205, 0.6358], ["O", 0.3374, 0.9726, 0.885], ["Si", 0.3516, 0.3124, 0.6381], ["O", 0.3553, 0.1457, 0.8347], ["O", 0.1136, 0.8315, 0.557], ["O", 0.3061, 0.2291, 0.9135], ["Al", 0.0697, 0.1187, 0.5857], ["O", 0.8385, 0.8368, 0.5459], ["O", 0.4014, 0.47, 0.9063], ["Al", 0.5439, 0.819, 0.5669], ["Al", 0.1623, 0.1192, 0.4923], ["Al", 0.0052, 0.2349, 0.8018], ["Al", 0.0523, 0.9114, 0.7895], ["O", 0.1843, 0.8975, 0.8205], ["Al", 0.5005, 0.8132, 0.671], ["Al", 0.409, 0.598, 0.8743], ["O", 0.8729, 0.4815, 0.5978], ["O", 0.1373, 0.6305, 0.4367], ["Al", 0.7652, 0.2597, 0.5126], ["O", 0.2862, 0.7104, 0.8788], ["O", 0.5808, 0.5092, 0.6005], ["Al", 0.969, 0.9715, 0.8725], ["O", 0.0079, 0.7584, 0.7907], ["O", 0.8993, 0.3044, 0.8352], ["O", 0.6218, 0.9608, 0.5549], ["O", 0.048, 0.2277, 0.956], ["O", 0.5007, 0.189, 0.5084], ["O", 0.7769, 0.2507, 0.6275], ["Al", 0.9783, 0.755, 0.5621], ["O", 0.4532, 0.7705, 0.9458], ["O", 0.4365, 0.5121, 0.8288], ["Al", 0.7745, 0.7032, 0.5167], ["O", 0.9487, 0.7079, 0.6123], ["O", 0.8844, 0.4993, 0.8866], ["O", 0.7585, 0.2489, 0.8996], ["O", 0.931, 0.638, 0.5277], ["Si", 0.3618, 0.3611, 0.9361], ["O", 0.0684, 0.7776, 0.6858], ["O", 0.1474, 0.1587, 0.8077], ["O", 0.6517, 0.6262, 0.8127], ["O", 0.021, 0.8206, 0.8749], ["Al", 0.8004, 0.3486, 0.5861], ["Al", 0.5805, 0.5618, 0.5051], ["Al", 0.7071, 0.8399, 0.7507], ["O", 0.4087, 0.3748, 0.6828], ["Al", 0.5371, 0.3864, 0.5712], ["O", 0.261, 0.9973, 0.5075], ["O", 0.2131, 0.0323, 0.5977], ["O", 0.6041, 0.7041, 0.5338], ["Al", 0.3908, 0.8236, 0.899], ["O", 0.9553, 0.1782, 0.7507], ["O", 0.4591, 0.536, 0.7524], ["O", 0.4307, 0.301, 0.5979]]}, "definitions": "The barrier for holes is the channel's valence edge less the insulator's, and that for electrons is the insulator's conduction edge less the channel's. By our own rule, the glass's valence edge passes over one filled level for every 20 anions, which in oxides usually puts it 0.2 to 0.7 eV under the highest, and with nitrogen can put it further. Its conduction edge passes over up to as many empty levels that are spread over fewer than ten atoms.", "run_times": ["r²SCAN and HSE06 on the channel's crystal in our DFT code (8 atoms): 26 s on 16 vCPUs (Intel Xeon).", "melt, quench and vibrations of the glass with PET-MAD, 6 runs (125 atoms): 2,697 to 4,099 s each on 4 vCPUs (AMD EPYC).", "r²SCAN relaxation of the glass in our DFT code, 6 runs (125 atoms): 99 to 333 s each on 16 vCPUs (AMD EPYC, Intel Xeon).", "levels of the glass in our DFT code, once with HSE06 and twice with dielectric-dependent PBE0, 6 runs (125 atoms): 133 to 356 s each on 16 vCPUs (AMD EPYC, Intel Xeon).", "melt and quench of the insulator on the channel with PET-MAD, 10 runs (239 atoms): 725 to 1,711 s each on 16 vCPUs (AMD EPYC, Intel Xeon).", "r²SCAN relaxation of the stack in our DFT code, 10 runs (239 atoms): 59 to 265 s each on 16 vCPUs (AMD EPYC, Intel Xeon)."]}